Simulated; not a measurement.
{"formula": "SrBi2Ta2O9", "space_group": "Cmc2_1", "property": "a dopant's or impurity's charge states, levels and formation energy", "of": {"defect": "Ba on Sr's site"}, "series": ["Guests on Sr's site in SrBi2Ta2O9 (Cmc2_1)", "Ba on Sr's site in different crystals"], "results": {"r²SCAN": {"method": {"name": "r²SCAN supercell at one k-point, searched from several starting structures in PBEsol, corrected for its size, and set against HSE06's band edges, with the energies of the states that are stable or nearly so from a larger supercell of 252 atoms", "program": "VASP 6.6.1 for the supercells and the alignment of the band edges, and our DFT code for the host's permittivities, gap in HSE06 and competing phases, with our own scripts for the search, the relaxations and the size correction", "known_error": "As it's run here, against 16 measured levels of s and p elements on a site (12 in Si or Ge), this method was 0.09 eV off on average, or 7% of the gap (34% at worst), where guessing mid-gap is 31% off. That passed our mark. It gave no value for 2 more. The tests of the method as it's run here weren't blind: the calculation, and our rules for which values count, were refined after results on those cases had been seen, though nothing was fitted to them. Formation energies were checked only for 8 interstitial 3d metals in Si, and were 0.43 eV (16%) from measured ones on average, and mostly too low.", "formation_energies": "They are VASP's, all raised by 0.03 eV, which is our DFT code's difference from it on single points at a charge of 0, each with its own elements. That is because VASP's PAW files here are lighter."}, "values": {"host_band_gap_in_HSE06_eV": 3.77, "stable_charges": [0], "transition_levels": [], "formation_energy_with_fermi_level_at_valence_band_top_eV": {"0": 0.14}, "formation_energy_with_fermi_level_in_mid_gap_eV": 0.14, "growth_for_these_energies": {"favours_the_defect": "most", "chemical_potentials_from_elements_at_0_K_eV": {"Ba": -5.74, "Sr": -6.1}, "in_equilibrium_with": ["solid BaBi₂Ta₂O₉ (structure by analogy)"]}}, "bader_charges": {"method": "Bader's partition of r²SCAN's density in our DFT code, on VASP's structures and spins, in units of e. They are usually much smaller than formal charges.", "by_the_cell's_charge": {"0": {"guest": 1.56, "atom_that_it_replaces": 1.63, "nearest_neighbours": [{"element": "O", "count": 12, "mean_charge": -1.34, "in_the_perfect_crystal": -1.35}]}}}, "second_code": {"method": "Our DFT code repeated the stable states in r²SCAN as single points on VASP's structures and spins, with its own PAW files and its own energies of the elements. It then searched each for a lower electronic state, with the spin free and the atoms held. The structures, the band edges, any change in a larger supercell and any hydrogen-like estimate are taken from the first calculation, so those aren't checked. For a localised carrier only the closed shell at its structure was repeated, since its energy is taken from that.", "formation_energy_from_the_elements_in_mid_gap": {"VASP_eV": 0.47, "dft_eV": 0.5, "difference_as_percent": 6.3}, "search_by_charge": {"0": "It found no state more than 0.05 eV lower."}}}, "HSE06": {"method": {"name": "HSE06 supercell at one k-point, with the atoms relaxed from where r²SCAN left them after a search in PBEsol, and corrected for its size, with r²SCAN's changes of energy in a larger supercell of 252 atoms", "program": "Our DFT code, after the semilocal runs in VASP 6.6.1, with our own scripts for the search, the relaxations and the size correction", "known_error": "As it's run here, against 18 measured levels of s and p elements on a site (13 in Si or Ge), this method was 0.08 eV off on average, or 9% of the gap (36% at worst), and mostly too high, where guessing mid-gap is 32% off. That passed our mark. The tests of the method as it's run here weren't blind: the calculation, and our rules for which values count, were refined after results on those cases had been seen, though nothing was fitted to them."}, "values": {"host_band_gap_eV": 3.76, "stable_charges": [0], "further_charges_may_be_stable": true, "transition_levels": []}}, "DD-RSH-CAM": {"method": {"name": "DD-RSH-CAM supercell at one k-point, with the atoms relaxed from where r²SCAN left them after a search in PBEsol, and corrected for its size, with r²SCAN's changes of energy in a larger supercell of 252 atoms", "program": "Our DFT code, after the semilocal runs in VASP 6.6.1, with our own scripts for the search, the relaxations and the size correction", "known_error": "As it's run here, against 16 measured levels of s and p elements on a site (13 in Si or Ge), this method was 0.10 eV off on average, or 10% of the gap (42% at worst), and mostly too high, where guessing mid-gap is 31% off. That passed our mark. It gave no value for 2 more. The tests of the method as it's run here weren't blind: the calculation, and our rules for which values count, were refined after results on those cases had been seen, though nothing was fitted to them."}, "values": {"host_band_gap_eV": 4.43, "stable_charges": null, "transition_levels": [{"charges": "+1/0", "above_valence_band_eV": null, "below_conduction_band_eV": null}]}}}, "agreement": "The functionals r²SCAN and HSE06 agree that this defect stays neutral, with no donor or acceptor level. Further charges may be stable in HSE06. The defect has no settled list of charges in DD-RSH-CAM. No level has a value in two of them. Levels that aren't settled in DD-RSH-CAM are left out of this comparison, and may differ more. These results aren't independent: the hybrids start from r²SCAN's structures and spins, or from each other's, and try no other charge, and r²SCAN takes HSE06's band edges.", "formation_energy_from_the_elements_in_mid_gap": {"about": "The guest comes from its element at 0 K, and any atom that it replaces returns to its own, so no compound limits their chemical potentials. The Fermi level is in the middle of HSE06's gap, and each method has its own lowest charge there. The elements have r²SCAN's structures and magnetic orders in each method, but for weak moments and moves worth under 0.05 eV, and any change that r²SCAN found in a larger supercell is added in each. Unless it's noted otherwise, the r²SCAN and rev-vdW-DF2 values are VASP's, shifted by our DFT code's difference from it on single points in r²SCAN. The HSE06 value comes from the same code and supercells as its levels, with no dispersion forces. The rev-vdW-DF2 value comes from single points in VASP on r²SCAN's structures and spins, at each charge within 0.5 eV of the lowest in r²SCAN. HSE06's and rev-vdW-DF2's formation energies haven't been checked against measurements.", "r²SCAN": {"program": "VASP, shifted towards our DFT code", "charge": 0, "energy_eV": 0.5}, "HSE06": {"program": "our DFT code", "charge": 0, "energy_eV": 0.52, "by_charge_with_fermi_level_at_valence_band_top_eV": {"0": 0.52}}, "rev-vdW-DF2": {"program": "VASP, shifted towards our DFT code", "charge": 0, "energy_eV": 0.42}, "agreement": {"on_the_sign": "they agree", "spread_eV": 0.1}}, "explaining_quantities": {"about": "These are for the first supercell, and the charges that came out stable, except those whose energy is only an estimate. Each functional relaxes from the last one's structure, and stops once it's predicted to gain under 8 meV more (16 in r²SCAN, after its first step), so distances may be a few hundredths of an Å off its own minimum, or still the last one's. One k-point can split bonds that should be equal, by as much as 6% for a soft centre in a narrow gap, and so a splitting of that size doesn't show a real distortion. A guest's move off its site may be false too. Orbitals are Kohn–Sham ones at the supercell's one k-point, which misses the band edges, and count from that functional's own valence-band top with no correction for the cell's charge, so they aren't transition levels. The nearest atoms needn't all be bonded.", "host_band_edges_on_r²SCAN's_structure_with_the_mean_potentials_aligned": {"r²SCAN": {"valence_band_top_eV": 0.0, "conduction_band_bottom_eV": 2.92}, "HSE06": {"valence_band_top_eV": -0.57, "conduction_band_bottom_eV": 3.2}}, "host_static_permittivity_in_r²SCAN_principal_values": [65.8, 75.7, 85.4], "r²SCAN": {"moments_and_shares": "within VASP's atomic spheres", "nearest_atoms_of_the_replaced_atom_Å": {"O": [2.52, 2.58, 2.58, 2.61, 2.61, 2.7, 2.78, 2.78, 2.88, 3.0, 3.0, 3.03]}, "by_charge": {"+1": {"is_settled": false, "nearest_atoms_Å": {"O": [2.64, 2.66, 2.66, 2.73, 2.74, 2.8, 2.81, 2.81, 2.83, 2.93, 2.94, 2.94]}, "guest_off_its_site_Å": 0.04, "largest_move_of_a_host_atom_Å": 0.19, "percent_of_the_trapped_carrier_on_the_guest": 1}, "0": {"no_atom_moved_in_this_functional": true, "nearest_atoms_Å": {"O": [2.61, 2.67, 2.67, 2.7, 2.7, 2.76, 2.82, 2.83, 2.85, 2.95, 2.95, 2.99]}, "guest_off_its_site_Å": 0.03, "largest_move_of_a_host_atom_Å": 0.1, "the_cell's_moment_μB": 0, "highest_filled_orbital": {"eV": -0.03, "percent_on_the_guest": 0}, "lowest_empty_orbital": {"eV": 3.23, "percent_on_the_guest": 0}}}}, "HSE06": {"moments_and_shares": "Hirshfeld's and Voronoi's, in our DFT code", "nearest_atoms_of_the_replaced_atom_Å": {"O": [2.52, 2.58, 2.58, 2.59, 2.6, 2.69, 2.78, 2.78, 2.88, 2.96, 2.96, 3.04]}, "by_charge": {"+2": {"is_settled": false, "nearest_atoms_Å": {"O": [2.6, 2.61, 2.68, 2.73, 2.76, 2.78, 2.78, 2.79, 2.83, 2.84, 2.84, 2.91]}, "guest_off_its_site_Å": 0.08, "largest_move_of_a_host_atom_Å": 0.76, "the_cell's_moment_μB": 0, "highest_filled_orbital": {"eV": -0.02, "percent_on_the_guest": 0}, "lowest_empty_orbital": {"eV": 4.08, "percent_on_the_guest": 0}}, "0": {"nearest_atoms_Å": {"O": [2.61, 2.66, 2.66, 2.68, 2.68, 2.76, 2.82, 2.83, 2.86, 2.93, 2.93, 2.99]}, "guest_off_its_site_Å": 0.03, "largest_move_of_a_host_atom_Å": 0.1, "the_cell's_moment_μB": 0, "highest_filled_orbital": {"eV": -0.04, "percent_on_the_guest": 0}, "lowest_empty_orbital": {"eV": 4.1, "percent_on_the_guest": 0}}}}, "DD-RSH-CAM": {"moments_and_shares": "Hirshfeld's and Voronoi's, in our DFT code", "nearest_atoms_of_the_replaced_atom_Å": {"O": [2.53, 2.58, 2.58, 2.59, 2.59, 2.7, 2.78, 2.78, 2.88, 2.91, 2.91, 3.03]}, "by_charge": {"+2": {"is_settled": false, "nearest_atoms_Å": {"O": [2.58, 2.62, 2.67, 2.72, 2.76, 2.79, 2.79, 2.79, 2.81, 2.82, 2.83, 2.87]}, "guest_off_its_site_Å": 0.08, "largest_move_of_a_host_atom_Å": 0.8, "the_cell's_moment_μB": 0, "highest_filled_orbital": {"eV": -0.02, "percent_on_the_guest": 0}, "lowest_empty_orbital": {"eV": 4.77, "percent_on_the_guest": 0}}, "+1": {"is_settled": false, "nearest_atoms_Å": {"O": [2.64, 2.66, 2.66, 2.7, 2.7, 2.8, 2.8, 2.8, 2.82, 2.87, 2.87, 2.91]}, "guest_off_its_site_Å": 0.05, "largest_move_of_a_host_atom_Å": 0.19, "the_cell's_moment_μB": 1, "moment_on_the_guest_μB": 0.01, "highest_filled_orbital": {"eV": -0.03, "percent_on_the_guest": 0}, "lowest_empty_orbital": {"eV": 2.72, "percent_on_the_guest": 2}}, "0": {"is_settled": false, "nearest_atoms_Å": {"O": [2.62, 2.67, 2.67, 2.67, 2.67, 2.75, 2.82, 2.82, 2.86, 2.89, 2.89, 2.98]}, "guest_off_its_site_Å": 0.02, "largest_move_of_a_host_atom_Å": 0.1, "the_cell's_moment_μB": 0, "highest_filled_orbital": {"eV": -0.03, "percent_on_the_guest": 0}, "lowest_empty_orbital": {"eV": 4.77, "percent_on_the_guest": 0}}}}}, "structure": {"host": {"relaxed_in": "r²SCAN", "relaxed_by": "our DFT code", "cell": {"a": 25.143, "b": 5.553, "c": 5.558}, "sites": [["Sr", "4a", 0, 0.2478, 0], ["Bi", "8b", 0.1999, 0.2819, 0.0875], ["Ta", "8b", 0.0833, 0.2521, 0.4973], ["O", "4a", 0, 0.2068, 0.4833], ["O", "8b", 0.0675, 0.4914, 0.7453], ["O", "8b", 0.0836, 0.0127, 0.2263], ["O", "8b", 0.1567, 0.317, 0.4776], ["O", "8b", 0.2503, 0.0204, 0.2961]], "starting_structure": "a measured one from the Crystallography Open Database"}, "defect_in_r²SCAN": {"supercell_vectors_Å": [[0.0, 0.0, -11.117], [0.0, 11.105, -5.558], [12.571, -2.776, 0.0]], "the_16_nearest_atoms_from_the_guest_by_charge_Å": {"+1, not settled": [["O", 0.0, -2.64, -0.07], ["O", 1.79, 1.38, -1.41], ["O", -1.79, 1.38, -1.42], ["O", 1.85, 1.41, 1.44], ["O", -1.85, 1.41, 1.44], ["O", -2.02, -1.36, 1.38], ["O", 2.04, -1.36, 1.38], ["O", 0.0, -0.2, 2.8], ["O", 0.0, -0.22, -2.82], ["O", 0.0, 2.93, 0.01], ["O", -2.11, -1.45, -1.45], ["O", 2.11, -1.45, -1.45], ["Ta", 2.13, 0.01, -2.77], ["Ta", -2.13, 0.01, -2.77], ["Ta", 2.15, 2.76, 0.02], ["Ta", -2.16, 2.76, 0.02]], "0": [["O", 0.0, -2.61, -0.05], ["O", 1.78, 1.39, -1.42], ["O", -1.78, 1.39, -1.42], ["O", -1.76, 1.47, 1.42], ["O", 1.76, 1.47, 1.42], ["O", 0.01, -0.21, 2.75], ["O", -2.12, -1.33, 1.31], ["O", 2.13, -1.32, 1.31], ["O", 0.0, -0.21, -2.84], ["O", -2.1, -1.45, -1.49], ["O", 2.1, -1.45, -1.49], ["O", 0.0, 2.99, -0.05], ["Ta", -2.11, -2.79, 0.02], ["Ta", 2.11, -2.78, 0.02], ["Ta", -2.12, 0.03, -2.78], ["Ta", 2.12, 0.03, -2.78]]}}}, "notes": {"on all the methods": ["Charges from +2 to −2 were calculated, in a supercell of 112 atoms whose images lie 11.1 Å apart. There, at one mean-value k-point, away from Γ, VASP relaxed 57 defect structures with PBEsol, and then, with r²SCAN, the best at each charge that the defect held. A relaxation stops, often at its first step in the second functional, once it is predicted to gain under 4 meV more in the first or 8 meV in the second (16 after its first step), and that gain is counted. One that runs out of steps may have up to 50 meV left. The size correction (after Kumagai and Oba) uses a static permittivity of 66 to 85 by axis. Of the structures in PBEsol, 16 began from random distortions, at charges of +2 and 0, and six of these came to no usable end. Where PBEsol left other forms near the best there, the lowest few were relaxed in r²SCAN too. That stage found no clearly lower state that is counted.", "An electron that might trap itself beside it wasn't sought.", "Only the nearest neighbours are listed, so longer bonds may be left out.", "Every value leaves out spin–orbit coupling, which in r²SCAN narrows the host's gap by 0.02 eV (1%).", "The host was relaxed with its symmetry kept. On a coarser k-mesh that both codes took, VASP's gap with the supercell's PAW files differs from our DFT code's in HSE06 by −0.061 eV (−1.6%), and in DD-RSH-CAM by −0.062 eV (−1.4%). The conduction-band bottom is set by our DFT code's gap, so depths below it from VASP's cells would change by as much against VASP's own.", "DD-RSH-CAM's share of exact exchange comes from the electronic permittivity in r²SCAN, and wasn't made self-consistent. Fitted to the screening in the random-phase approximation on r²SCAN's bands, its inverse range is 1.40 Å⁻¹.", "The search can still miss a lower structure. In 91 settled defects of a random sample, twelve further random starting structures at each charge that they held lowered the least energy at some Fermi level by over 0.1 eV in 11, in r²SCAN's first supercell. The median of those falls was 0.4 eV (17% of the gap), and the largest 1.9 eV. Counting unstable charges too, 27 of 424 states fell by over 0.1 eV. This record's values include no such further random structures.", "To scale any error here, 0.1 eV is 2.7% of this crystal's gap in HSE06. The tests and other runs of ours that the methods' notes cite mostly used earlier builds of the programs."], "on r²SCAN": ["Aligned by the mean electrostatic potential, HSE06's valence-band top lies 0.57 eV below r²SCAN's, and its conduction-band bottom 0.28 eV above r²SCAN's, whose gap is 2.92 eV with the supercell's settings. Unless it is said below, a deep level stays put while those edges move, so its depth changes by that edge's shift.", "With r²SCAN, VASP also relaxed the states that are stable or nearly so in a larger supercell, of 252 atoms whose images lie 15.1 Å apart, and corrected them likewise. That changed their energies by +0.01 eV at +2, −0.02 eV at +1 with the hole trapped and −0.01 eV at 0. The results include those changes, while the structures and the relaxation that follows a capture are the first cell's. Any other charge takes the change of the nearest one that was repeated without a trapped carrier. Counting from the valence-band top, the first cell alone gave (+1/0) at 0.67 eV. Not all of that is settled.", "At a charge of 0, it has 12 O at 2.61 to 2.99 Å, where Sr had 12 O at 2.53 to 3.03 Å. At a charge of +1 the defect has the localised hole. 73% of its orbital is on one O, with 6% on another O nearby. The first O's 2 bonds to Ta, of 2.13 Å, lengthen by 0.15 Å, its 3 bonds to Sr, of 2.54 to 3.00 Å, change by between −0.04 and +0.08 Å, and its bond to Ba, of 2.76 Å, lengthens by 0.05 Å.", "At a charge of +2 it or the atoms near it can rearrange, but the best such structure that was found misses being stable by 0.17 eV where it comes nearest: it has 12 O at 2.61 to 2.94 Å, where Sr had 12 O at 2.53 to 3.03 Å, and one O atom has moved 0.7 Å off its site, and two O have formed a bond of 1.54 Å.", "The following capture's numbers are only for information, and aren't settled, since the energy of one of its two charges isn't. At a charge of +1 the defect can capture an electron from the conduction-band bottom, which frees 3.08 eV. The atoms then move, by 4.3 amu^½ Å in mass-weighted distance, and give 1.11 eV to phonons, so the emission peaks at 1.98 eV. Of that relaxation, 0.29 eV is the correction for the cell's size, mostly for the ions' polarisation beyond it. The motion and its forces are only those within the cell. By the forces that set off that motion, the phonons' mean energy is 54 meV, and so the Huang–Rhys factor is 21. That makes the band 0.58 eV wide at half its height in the cold, and 0.65 eV at 300 K. The two states' parabolas cross 0.88 eV up, which is the classical barrier to capture without light. Any error in HSE06's gap passes into these energies.", "A hole traps itself beside it by 0.68 eV, and in the perfect crystal by 0.61 eV, so the defect hardly binds it, and the energy and levels at a charge of +1 aren't counted.", "These numbers aren't settled, and are only for information. With the Fermi level at the valence-band top, the formation energy came out at −0.37 eV at a charge of +2 and −0.54 eV at +1. A localised carrier's energy is from an orbital of the distorted cell without it, and moves with its band edge from r²SCAN to HSE06. Counted from the valence-band top, the runs put the level (+1/0) at 0.68 eV.", "O₂ is taken as no richer than at 1000 K and 1 bar, and all else is at 0 K.", "In such a compound of Bi and Ta, HSE06's gap may be too wide as well as too narrow, and the levels' depths err with it. The edges' error also passes into the formation energies of charged states, and of those with a shallow or localised carrier.", "The chemical potentials rest on energies at 0 K in r²SCAN, by our DFT code, of the elements, the host and any competing phases, each relaxed within its symmetry and searched for lower magnetic states in small cells. Those phases were picked from lists of known and predicted crystals by earlier calculations and learned potentials' estimates, so one may have been missed. Unmeasured cells that seem to be only the host with a little of the guest weren't counted.", "The formation energy depends only on the difference between the two chemical potentials, and other pairs may give the same."], "on HSE06": ["Our DFT code then relaxed the perfect cell and three of the defect's structures in HSE06, on the same lattice. The perfect cell's atoms moved by up to 0.07 Å, which gained 0.29 eV, and the defect's structures were given the same moves beforehand. The valence-band top and the gap of 3.76 eV are HSE06's by our DFT code for the crystal's own cell, whose atoms were relaxed likewise, but on a k-mesh and with its symmetry kept. That narrowed the gap by 0.01 eV.", "The study in r²SCAN has these doubts. A hole traps itself beside it by 0.68 eV, and in the perfect crystal by 0.61 eV, so the defect hardly binds it, and the energy and levels at a charge of +1 aren't counted. The hybrid started only from its structures, so a level beside a charge of +1 isn't settled here either.", "At a charge of +2, some of the holes are in a bond between the host's own O atoms. In HSE06 the lowest such bond that we found in the perfect crystal, calculated likewise, has its own level (+2/0) 0.88 eV above the valence-band top. The defect's state in HSE06 lies 1.14 eV higher than it would with such holes in such bonds far away, so they are taken as the host's, and that method counts no charge from +2 up. Whether a charge more positive than 0 is stable isn't known.", "At each structure's end our DFT code searched for a lower electronic state, with the net spin free. The atoms were held in that search, so it can miss a state that is lower only once they have moved. For the states that count it found none more than 0.03 eV lower.", "With r²SCAN, VASP also relaxed the states that are stable or nearly so in a larger supercell, of 252 atoms whose images lie 15.1 Å apart, and corrected them likewise. That changed their energies by +0.01 eV at +2, −0.02 eV at +1 and −0.01 eV at 0. HSE06 wasn't run in that cell, and its energies at those charges are given the same changes. Any other charge takes the change of the nearest one that was repeated without a trapped carrier. Where its own hole is spread and not trapped, that state takes the change of the one without it.", "As the Fermi level rises through the gap, the defect's charge seems to go from +2 to 0. (+2/0) isn't settled, and came out 0.31 eV above the valence-band top and 3.44 eV below the conduction-band bottom. It takes more than one electron at once, but there the charge +1 lies 0.06 eV higher, so near that a negative U isn't shown. No negative state was found to be stable in the gap.", "Counting from the valence-band top, the study from r²SCAN's energies, in HSE06's gap of 3.77 eV on r²SCAN's structure, has (+1/0) at 0.68 eV. That study's energy at a charge of +1 isn't plain r²SCAN's, whose self-interaction tends to spread a carrier. The trapped hole's energy is taken from its orbital, as calculated in the same structure without that carrier. Not all of that study's levels are settled.", "At a charge of 0, it has 12 O at 2.61 to 2.99 Å, where Sr had 12 O at 2.52 to 3.04 Å. At a charge of +2, it has 12 O at 2.60 to 2.91 Å, where Sr had 12 O at 2.52 to 3.04 Å, and one O atom has moved 0.8 Å off its site, and two O have formed a bond of 1.49 Å.", "The defect's own relaxation in HSE06 gained 0.07 eV at +2, 0.02 eV at +1 and 0.01 eV at 0. With self-interaction taken out, the study in r²SCAN traps a hole 0.68 eV from the valence-band top, at a charge of +1. Methods can differ by half an eV or more on such a carrier, even on one structure.", "The following capture's numbers are only for information, and aren't settled, since one of its two states isn't counted as stable. At a charge of +2 the defect can capture an electron from the conduction-band bottom, which frees 3.38 eV. Its luminescence isn't settled, since with the atoms held the charge of +1 didn't stay on the defect, so these numbers are only for information. The atoms then move, by 10.0 amu^½ Å in mass-weighted distance, and give 3.78 eV to phonons, which is more than that, so it gives off no light. Of that relaxation, 0.24 eV is the correction for the cell's size, mostly for the ions' polarisation beyond it. The motion and its forces are only those within the cell. By the forces that set off that motion, the phonons' mean energy is 10 meV, and so the Huang–Rhys factor is 384. The two states' parabolas cross 0.01 eV up, which is the classical barrier to capture without light. Any error in HSE06's gap passes into these energies. This capture is at the level (+2/+1), 0.38 eV above the valence-band top and 3.38 eV below the conduction-band bottom. That isn't among the levels above, since the state at a charge of +1 misses being stable by 0.06 eV where it comes nearest. In that state, with one unpaired electron and 75% of the atoms' spin on one O, it has 12 O at 2.63 to 2.92 Å, where Sr had 12 O at 2.52 to 3.04 Å.", "In such a compound of Bi and Ta, HSE06's gap may be too wide as well as too narrow, and the levels' depths err with it.", "This Ba has no valence electron left to give once the defect's charge is 0, so at +2 the further holes are on the host's atoms."], "on DD-RSH-CAM": ["Our DFT code then relaxed the perfect cell and three of the defect's structures in DD-RSH-CAM, on the same lattice. The perfect cell's atoms moved by up to 0.13 Å, which gained 1.06 eV, and the defect's structures were given the same moves beforehand. The valence-band top and the gap of 4.43 eV are DD-RSH-CAM's by our DFT code for the crystal's own cell, whose atoms were relaxed likewise, but on a k-mesh and with its symmetry kept. That narrowed the gap by 0.03 eV. DD-RSH-CAM's share of exact exchange falls from 100% at short range to 19% at long range, which is the inverse of the crystal's electronic permittivity, and is half way between at 0.3 Å. Where a band edge is made of d levels whose shell isn't full, DD-RSH-CAM's gap can be far too wide: by 1 to 3 eV in the monoxides from MnO to NiO (Liu et al., 2020, J. Phys.: Condens. Matter 32, 015502). In our tests it is 0.7 eV too wide in TiO₂, whose shell is empty, and in LiCoO₂, whose cobalt has no moment, it is 6.5 eV where HSE06 gives 4.2.", "The study in r²SCAN has these doubts. A hole traps itself beside it by 0.68 eV, and in the perfect crystal by 0.61 eV, so the defect hardly binds it, and the energy and levels at a charge of +1 aren't counted. The hybrid started only from its structures, so a level beside a charge of +1 isn't settled here either.", "At a charge of +2, some of the holes are in a bond between the host's own O atoms. In DD-RSH-CAM the lowest such bond that we found in the perfect crystal, calculated likewise, has its own level (+2/0) 1.38 eV above the valence-band top. The defect's state in DD-RSH-CAM lies 1.28 eV higher than it would with such holes in such bonds far away, so they are taken as the host's, and that method counts no charge from +2 up. Whether a charge more positive than +1 is stable isn't known.", "At each structure's end our DFT code searched for a lower electronic state, with the net spin free. The atoms were held in that search, so it can miss a state that is lower only once they have moved. For the states that count it found none more than 0.03 eV lower.", "With r²SCAN, VASP also relaxed the states that are stable or nearly so in a larger supercell, of 252 atoms whose images lie 15.1 Å apart, and corrected them likewise. That changed their energies by +0.01 eV at +2, −0.02 eV at +1 and −0.01 eV at 0. DD-RSH-CAM wasn't run in that cell, and its energies at those charges are given the same changes. Any other charge takes the change of the nearest one that was repeated without a trapped carrier. Where its own hole is spread and not trapped, that state takes the change of the one without it.", "As the Fermi level rises through the gap, the defect's charge seems to go from +2 to +1, then 0. (+2/+1) isn't settled, and came out 0.65 eV above the valence-band top and 3.79 eV below the conduction-band bottom. (+1/0) isn't settled, and came out 0.84 eV above the valence-band top and 3.59 eV below the conduction-band bottom. No negative state was found to be stable in the gap.", "Counting from the valence-band top, the study from r²SCAN's energies, in HSE06's gap of 3.8 eV, has (+1/0) at 0.68 eV. That puts (+1/0) 3.08 eV below HSE06's conduction-band bottom. That study's energy at a charge of +1 isn't plain r²SCAN's, whose self-interaction tends to spread a carrier. The trapped hole's energy is taken from its orbital, as calculated in the same structure without that carrier. Not all of that study's levels are settled.", "At a charge of 0, it has 12 O at 2.62 to 2.98 Å, where Sr had 12 O at 2.53 to 3.03 Å. At a charge of +1, with one unpaired electron and 80% of the atoms' spin on one O, it has 12 O at 2.64 to 2.91 Å, where Sr had 12 O at 2.53 to 3.03 Å. At a charge of +2, it has 12 O at 2.58 to 2.87 Å, where Sr had 12 O at 2.53 to 3.03 Å, and one O atom has moved 0.8 Å off its site, and two O have formed a bond of 1.46 Å.", "The defect's own relaxation in DD-RSH-CAM gained 0.15 eV at +2, 0.04 eV at +1 and 0.01 eV at 0. With self-interaction taken out, the study in r²SCAN traps a hole 0.68 eV from the valence-band top, at a charge of +1. Methods can differ by half an eV or more on such a carrier, even on one structure.", "The following capture's numbers are only for information, and aren't settled, since its level isn't. At a charge of +1 the defect can capture an electron from the conduction-band bottom, which frees 3.59 eV. The atoms then move, by 4.6 amu^½ Å in mass-weighted distance, and give 1.39 eV to phonons, so the emission peaks at 2.21 eV. Of that relaxation, 0.31 eV is the correction for the cell's size, mostly for the ions' polarisation beyond it. The motion and its forces are only those within the cell. By the forces that set off that motion, the phonons' mean energy is 56 meV, and so the Huang–Rhys factor is 25. That makes the band 0.66 eV wide at half its height in the cold, and 0.74 eV at 300 K. The two states' parabolas cross 0.88 eV up, which is the classical barrier to capture without light. Any error in DD-RSH-CAM's gap passes into these energies.", "The search can miss holes that are trapped on separate anions, and the hybrid was given a further start for them only where its notes say so, on one choice of atoms. So a state with several holes may lie lower than any here, by some tenths of an eV or more, which would move or add levels on the valence band's side.", "This Ba has no valence electron left to give once the defect's charge is 0, so at +2 the further holes are on the host's atoms."]}, "run_times": ["HSE06 single point, with a search for lower states, in our DFT code, 2 runs (112 atoms): 852 to 4,152 s each on 8 vCPUs (AMD EPYC, Intel Xeon).", "HSE06 relaxation, with a search for lower states, in our DFT code, 4 runs (112 atoms): 1,200 to 9,565 s each on 8 vCPUs (AMD EPYC, Intel Xeon).", "HSE06 band edges of the host in our DFT code (28 atoms): 61 s on 16 vCPUs (AMD EPYC).", "HSE06 relaxation of the host's own cell in our DFT code (28 atoms): 318 s on 8 vCPUs (AMD EPYC).", "HSE06 band edges of the host in our DFT code (28 atoms): 111 s on 8 vCPUs (AMD EPYC).", "DD-RSH-CAM single point, with a search for lower states, in our DFT code, 2 runs (112 atoms): 709 to 1,713 s each on 8 vCPUs (AMD EPYC).", "DD-RSH-CAM relaxation, with a search for lower states, in our DFT code, 4 runs (112 atoms): 2,359 to 19,140 s each on 8 vCPUs (AMD EPYC, Intel Xeon).", "DD-RSH-CAM band edges of the host in our DFT code (28 atoms): 129 s on 16 vCPUs (AMD EPYC).", "DD-RSH-CAM relaxation of the host's own cell in our DFT code (28 atoms): 524 s on 8 vCPUs (AMD EPYC).", "DD-RSH-CAM band edges of the host in our DFT code (28 atoms): 783 s on 8 vCPUs (Intel Xeon).", "HSE06 single point of a reference in our DFT code, 2 runs (1 atoms): 17 to 19 s each on 8 vCPUs (AMD EPYC).", "r²SCAN single point, with a search for lower states, in our DFT code, 3 runs (112 atoms): 195 to 407 s each on 8 vCPUs (AMD EPYC, Intel Xeon).", "r²SCAN single point of a reference in our DFT code, 2 runs (1 atoms): 2 to 3 s each on 8 vCPUs (AMD EPYC)."]}